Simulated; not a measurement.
{"formula": "C20H30Cl2O2P2Pt", "space_group": "P-1", "property": "orbital make-up of the electronic states", "method": {"name": "r²SCAN+rVV10, with Löwdin's projections of the states", "program": "our DFT code", "known_error": "In our tests on 61 crystals, our DFT code and VASP agreed within 0.05 eV on a centre and 1 point on a share nine times in ten, but another choice of orbitals often changes a share by 10 to 60% of itself, and typically moves a centre by 0.1 eV, or by 0.3 for an early metal's d and 0.7 for a metal's p."}, "notes": ["Our DFT code projects the states on free atoms' orbitals, made orthogonal by Löwdin's method, and our own script averages over energy, so counts and shares are approximate.", "A shell's centre is the mean energy of the middle 80% of its filled states, over all its element's atoms, and its marks are the means around their 10% and 90% points. Its count includes its share of the bonds, so a formally empty shell has one too.", "What a shell has below the lowest energy that is counted, as in the 2s bands of N, O and F, is left out, so its count can be short.", "Energies are from the valence-band top, and states are counted down to −12 eV. A shell may have gaps between its marks, so its centre is a mean and needn't be a level. Weight in a distant band can pull a mark far out, and the centre too.", "The shares of the highest filled and the lowest empty state are means over any states that are degenerate with them. Those within 0.3 eV can differ, since a flatter band nearby can outweigh that state.", "The rest of the states lies in shells that aren't named, such as most elements' outer s, or in no orbital, as between the atoms. Most metals' empty p shells aren't projected on, so their neighbours' counts and shares take in part of that weight.", "These states are calculated without spin–orbit coupling, which would split Pt 5d.", "The remaining notes are on the crystal's structure and ground state.", "In a crystal of molecules, the gap in r²SCAN+rVV10 was typically 35 to 45% narrower than by G₀W₀ in our tests.", "With spin–orbit coupling a gap in r²SCAN+rVV10 is usually too narrow, so it needn't be nearer the real one than the gap without."], "values": {"filled_shells": {"Pt 5d": {"electrons_per_atom": 8.8, "centre_eV": -1.79, "lower_mark_eV": -4.9, "upper_mark_eV": -0.2}, "H 1s": {"electrons_per_atom": 0.6, "centre_eV": -4.85, "lower_mark_eV": -8.7, "upper_mark_eV": -2.7}, "C 2p": {"electrons_per_atom": 3.0, "centre_eV": -4.35, "lower_mark_eV": -8.4, "upper_mark_eV": -1.2}, "P 3p": {"electrons_per_atom": 2.3, "centre_eV": -4.46, "lower_mark_eV": -8.1, "upper_mark_eV": -0.7}, "O 2p": {"electrons_per_atom": 4.9, "centre_eV": -4.77, "lower_mark_eV": -8.8, "upper_mark_eV": -2.0}, "Cl 3p": {"electrons_per_atom": 5.4, "centre_eV": -2.48, "lower_mark_eV": -4.7, "upper_mark_eV": -0.5}}, "shares_within_0.3_eV_of_the_valence_band_top_percent": {"Pt 5d": 47, "Cl 3p": 33, "C 2p": 13, "P 3p": 4, "H 1s": 1, "the rest": 2}, "shares_within_0.3_eV_of_the_conduction_band_bottom_percent": {"Pt 5d": 32, "Cl 3p": 25, "C 2p": 16, "P 3p": 11, "H 1s": 1, "O 2p": 1, "the rest": 15}, "shares_of_the_highest_filled_state_percent": {"Pt 5d": 56, "Cl 3p": 42, "C 2p": 1, "the rest": 1}, "shares_of_the_lowest_empty_state_percent": {"Pt 5d": 32, "Cl 3p": 24, "C 2p": 17, "P 3p": 10, "H 1s": 2, "O 2p": 1, "the rest": 15}}, "structure": {"cell": {"a": 7.869, "b": 7.752, "c": 9.385, "alpha": 100.65, "beta": 102.79, "gamma": 97.73}, "sites": [["Pt", "1a", 0, 0, 0], ["H", "2i", 0.0228, 0.3709, 0.4888], ["H", "2i", 0.1026, 0.2978, 0.736], ["H", "2i", 0.1565, 0.7054, 0.8516], ["H", "2i", 0.1417, 0.4585, -0.0045], ["H", "2i", 0.1776, 0.6447, 0.2604], ["H", "2i", 0.2814, 0.0612, 0.7743], ["H", "2i", 0.3028, 0.9767, 0.3148], ["H", "2i", 0.2956, 0.3149, 0.9708], ["H", "2i", 0.282, 0.568, 0.4181], ["H", "2i", 0.3789, 0.9009, 0.5621], ["H", "2i", 0.3702, 0.5483, 0.0415], ["H", "2i", 0.4117, 0.6801, 0.3193], ["H", "2i", 0.4207, 0.5459, 0.7489], ["H", "2i", 0.4819, 0.2244, 0.1921], ["H", "2i", 0.4944, 0.3438, 0.376], ["C", "2i", 0.1049, 0.2714, 0.5056], ["C", "2i", 0.1488, 0.2285, 0.6448], ["C", "2i", 0.1621, 0.1828, 0.3862], ["C", "2i", 0.2488, 0.0964, 0.6661], ["C", "2i", 0.2613, 0.049, 0.4076], ["C", "2i", 0.2737, 0.4333, 0.0426], ["C", "2i", 0.3038, 0.0063, 0.5469], ["C", "2i", 0.2958, 0.41, 0.2035], ["C", "2i", 0.2897, 0.5858, 0.3067], ["C", "2i", 0.4729, 0.3524, 0.2588], ["P", "2i", 0.1061, 0.2398, 0.2054], ["O", "2i", 0.0446, 0.6406, 0.7806], ["Cl", "2i", 0.2791, 0.9235, 0.0265]], "relaxed_in": "r²SCAN+rVV10", "starting_structure": "a measured one from the Crystallography Open Database"}, "ground_state": {"method": "r²SCAN+rVV10", "program": "our DFT code", "energy_above_hull_meV_per_atom": 99, "magnetic_order": "none"}, "notes_on_the_results": {"notes": ["The remaining notes are on the crystal's structure and ground state.", "Its volume ends 7% smaller than in the measured structure from which it began. The calculation leaves out thermal and zero-point expansion."]}, "run_times": {"this_property": ["Our DFT code, r²SCAN+rVV10 single point with density of states (57 atoms, 48 k-points, 448-point k-mesh for the density of states): 2.5 min on 16 vCPUs (AMD EPYC)."]}}